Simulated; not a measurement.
{"formula": "Sr2MgAg6", "space_group": "P-3m1", "property": "Bader charges", "method": {"name": "r²SCAN, with Bader's analysis of the density", "program": "our DFT code", "known_error": "In our tests on over 100 crystals, our DFT code's and VASP's mean charges of an element differed by 0.01 e in the median, and by about 0.3 e at most, in perchlorates, where our DFT code's match a calculation with all the electrons."}, "notes": ["A Bader charge is not an oxidation state: in a salt it's usually smaller, and in an alloy it also counts how the atoms share the space.", "Our own script averages the atoms' charges, and gives any maximum of the density on a bond between two like atoms of a non-metal or metalloid to those atoms.", "Electrons between the atoms, as in an electride, count as an atom's unless the density has a maximum there."], "values": {"mean_charges_e": {"Sr": 1.37, "Mg": 1.32, "Ag": -0.68}, "mean_basin_volumes_Å3": {"Sr": 19.9, "Mg": 9.0, "Ag": 26.6}}, "structure": {"cell": {"a": 6.232, "c": 6.202}, "sites": [["Sr", "2d", "1/3", "2/3", 0.1569], ["Mg", "1a", 0, 0, 0], ["Ag", "6i", 0.1787, 0.8213, 0.6664]], "relaxed_in": "r²SCAN", "starting_structure": "a calculated one from the Alexandria database"}, "ground_state": {"method": "r²SCAN", "program": "our DFT code", "energy_above_hull_meV_per_atom": 78, "magnetic_order": "none"}, "run_times": {"this_property": ["Our DFT code, r²SCAN single point with Bader charges (9 atoms, 486 k-points): 29 s on 4 vCPUs (AMD EPYC)."]}}